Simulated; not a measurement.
{"formula": "ScZr6Rh2", "space_group": "C2/m", "property": "Bader charges", "method": {"name": "r²SCAN, with Bader's analysis of the density", "program": "our DFT code", "known_error": "In our tests on over 100 crystals, our DFT code's and VASP's mean charges of an element differed by 0.01 e in the median, and by about 0.3 e at most, in perchlorates, where our DFT code's match a calculation with all the electrons."}, "notes": ["Sites are numbered by element in the order of the structure's list, and are given only where an element's atoms differ by 0.05 e or more.", "A Bader charge is not an oxidation state: in a salt it's usually smaller, and in an alloy it also counts how the atoms share the space.", "Our own script averages the atoms' charges, and gives any maximum of the density on a bond between two like atoms of a non-metal or metalloid to those atoms.", "Electrons between the atoms, as in an electride, count as an atom's unless the density has a maximum there."], "values": {"mean_charges_e": {"Sc": 1.4, "Zr": 0.48, "Rh": -2.15}, "charges_of_unlike_sites_e": {"Zr1": 0.5, "Zr2": 0.38, "Zr3": 0.57}, "mean_basin_volumes_Å3": {"Sc": 12.4, "Zr": 19.9, "Rh": 26.9}}, "structure": {"cell": {"a": 10.994, "b": 3.399, "c": 10.453, "beta": 108.29}, "sites": [["Sc", "2a", 0, 0, 0], ["Zr", "4i", 0.0189, 0, 0.3239], ["Zr", "4i", 0.311, 0, 0.1227], ["Zr", "4i", 0.3267, 0, 0.4275], ["Rh", "4i", 0.3382, 0, 0.7831]], "relaxed_in": "r²SCAN", "starting_structure": "a calculated one from the Alexandria database"}, "ground_state": {"method": "r²SCAN", "program": "our DFT code", "energy_above_hull_meV_per_atom": 52, "magnetic_order": "none"}, "run_times": {"this_property": ["Our DFT code, r²SCAN single point with Bader charges (9 atoms, 480 k-points): 21 s on 16 vCPUs (AMD EPYC)."]}}